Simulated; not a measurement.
{"formula": "Zr5Si2Bi2", "space_group": "Cmce", "property": "plasma frequency and Fermi velocity", "method": {"name": "r²SCAN", "program": "The DFT code and BoltzTraP2 26.3.1", "known_error": "In our tests on 28 metals, its plasma frequencies missed the measured ones by 13% in the median and were mostly too high, most of all in the magnets Fe and FeSn, at 1.7 and 2.6 times the measured."}, "notes": ["BoltzTraP2 interpolated the bands from 654 irreducible k-points. The sums over the Fermi surface are at 300 K, without spin–orbit coupling. The plasma frequency is Drude's, unscreened. All electrons are taken to have one mean free path λ, which isn't calculated. Correlations that make electrons heavier are left out."], "structure": {"cell": {"a": 14.643, "b": 7.321, "c": 7.27}, "sites": [["Zr", "4a", 0, 0, 0], ["Zr", "16g", 0.1185, 0.1666, 0.3286], ["Si", "8f", 0, 0.1231, 0.6224], ["Bi", "8d", 0.211, 0, 0]], "relaxed_in": "r²SCAN", "starting_structure": "a calculated one from the Alexandria database"}, "values": {"plasma_frequency_eV": 2.12, "rms_fermi_velocity_1e5_m_per_s": 2.34, "resistivity_times_mean_free_path_1e-16_ohm_m2": 28.6, "lowest_plasma_frequency_eV": 1.61, "highest_plasma_frequency_eV": 2.41, "resistivity_times_mean_free_path_along_best_axis_1e-16_ohm_m2": 23.1, "resistivity_times_mean_free_path_along_worst_axis_1e-16_ohm_m2": 45.6}, "ground_state": {"method": "r²SCAN", "program": "dft", "energy_above_hull_meV_per_atom": 0, "magnetic_order": "none"}, "notes_on_the_results": {"notes": ["The plasma frequency is 2.41 eV along c, 2.24 along b and 1.61 along a, with a root mean square of 2.12. On their own k-mesh, these sums have 0.68 states per eV and atom at the Fermi level.", "The resistivity times λ is 23.1 × 10⁻¹⁶ Ω m² along c, 25.2 along b and 45.6 along a, with a harmonic mean of 28.6."]}, "run_times": {"this_property": ["r²SCAN single point with band energies, 7 runs (18 atoms, 128 k-points): from 15 s (bands at 42 k-points) to 61 s (bands at 654 k-points) on 16 vCPUs (AMD EPYC), summing to 4.9 min.", "BoltzTraP2, band interpolation and Boltzmann transport, 4 runs (18 atoms, 10 bands): from 2 s (42 irreducible k-points) to 5 s (654 irreducible k-points) on 4 vCPUs (AMD EPYC), summing to 11 s.", "Together these used 79 vCPU-minutes."]}}